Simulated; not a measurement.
{"formula": "LiBa2AlS4", "space_group": "P2_1/m", "property": "Seebeck coefficient against doping and temperature", "of": {"carriers": "holes"}, "method": {"name": "Boltzmann equation at a constant relaxation time, on HSE06's bands with spin–orbit coupling, as our own script fitted them to its levels and r²SCAN's", "program": "The DFT code and BoltzTraP2 26.3.1", "known_error": "In our only tests with gaps over 1 eV in r²SCAN, on three oxides and TiCoSb, whose gaps reach 2.2 eV, it fell short of all 14 measured coefficients, typically by a third."}, "notes": ["BoltzTraP2 interpolated the bands from 398 k-points that symmetry leaves distinct, and misses further points near the edges by about 1 meV.", "Each mass is that of one parabolic band with as many holes and the same conductivity or Seebeck coefficient.", "While one sign of carrier conducts, the coefficient depends on how the relaxation time changes with energy, and not on its length. The second set of values has scattering in proportion to the density of states, which in doped crystals missed measurements by more, nearly always falling short, and sometimes had the wrong sign.", "The highest power factor is sought among the dopings of 10¹⁷ to 10²¹ per cm³ that give the coefficient the carriers' own sign, and leave the Fermi level within 0.5 eV of the gap.", "Doping only moves the Fermi level in the static crystal's bands, which is crude at 10²¹ per cm³. Phonon drag and polarons are left out, and whether the crystal can be so doped or so heated isn't calculated.", "The remaining notes are on the crystal's structure and ground state.", "The gap in r²SCAN+rVV10 is typically 20 to 30% too narrow, by our tests."], "caution": "Some of these results are doubtful; see the notes after them.", "structure": {"cell": {"a": 7.207, "b": 6.938, "c": 8.212, "beta": 106.55}, "sites": [["Li", "2e", 0.2179, 0.25, 0.3054], ["Ba", "2e", 0.741, 0.25, 0.4355], ["Ba", "2e", 0.7604, 0.25, 0.9406], ["Al", "2e", 0.2203, 0.25, 0.8028], ["S", "2e", 0.3911, 0.25, 0.0807], ["S", "2e", 0.3998, 0.25, 0.6157], ["S", "4f", 0.0128, 0.0027, 0.7465]], "relaxed_in": "r²SCAN+rVV10", "starting_structure": "a calculated one from the Open Quantum Materials Database"}, "values": {"net_doping_per_cm3": [1e+18, 1e+19, 1e+20, 1e+21], "seebeck_coefficient_microvolt_per_K": {"300 K": [555, 359, 176, 43], "600 K": [647, 449, 256, 90], "900 K": [702, 504, 308, 131]}, "seebeck_coefficient_with_scattering_by_density_of_states_microvolt_per_K": {"300 K": [487, 292, 121, 16], "600 K": [587, 390, 199, 38], "900 K": [641, 443, 247, 67]}, "seebeck_coefficient_by_axis_microvolt_per_K": {"best conducting": {"300 K": [559, 362, 180, 45], "600 K": [650, 453, 258, 89], "900 K": [701, 503, 307, 125]}, "second": {"300 K": [536, 339, 155, 4], "600 K": [615, 417, 222, 62], "900 K": [680, 483, 288, 137]}, "third": {"300 K": [537, 340, 154, 78], "600 K": [649, 452, 263, 148], "900 K": [752, 555, 364, 215]}}, "conductivity_over_relaxation_time_1e18_per_ohm_m_s": {"300 K": [0.031, 0.31, 2.9, 21], "600 K": [0.026, 0.26, 2.5, 19], "900 K": [0.02, 0.2, 2.0, 16]}, "conductivity_over_relaxation_time_by_axis_1e18_per_ohm_m_s": {"best conducting": {"300 K": [0.08, 0.79, 7.6, 57], "600 K": [0.067, 0.67, 6.5, 51], "900 K": [0.054, 0.54, 5.3, 42]}, "second": {"300 K": [0.01, 0.1, 0.91, 3.7], "600 K": [0.0069, 0.068, 0.63, 3.3], "900 K": [0.0048, 0.048, 0.45, 3.0]}, "third": {"300 K": [0.0039, 0.039, 0.34, 1.9], "600 K": [0.0029, 0.028, 0.27, 2.2], "900 K": [0.0026, 0.026, 0.25, 2.4]}}, "fermi_level_below_the_valence_band_top_eV": {"300 K": [-0.1, -0.04, 0.03, 0.18], "600 K": [-0.27, -0.15, -0.02, 0.17], "900 K": [-0.46, -0.28, -0.09, 0.13]}, "conductivity_mass_in_electron_masses": {"300 K": [0.9, 0.9, 0.96, 1.3], "600 K": [1.1, 1.1, 1.1, 1.5], "900 K": [1.4, 1.4, 1.4, 1.8]}, "seebeck_mass_in_electron_masses": {"300 K": [1.6, 1.6, 1.7, 1.5], "600 K": [1.6, 1.6, 1.6, 1.6], "900 K": [1.7, 1.7, 1.7, 1.7]}, "highest_power_factor_over_relaxation_time_1e10_W_per_m_K2_s": {"300 K": 9.4, "600 K": 20, "900 K": 29}, "doping_at_that_power_factor_per_cm3": {"300 K": 2e+20, "600 K": 3e+20, "900 K": 6e+20}, "seebeck_coefficient_at_that_power_factor_microvolt_per_K": {"300 K": 144, "600 K": 166, "900 K": 170}, "gap_of_these_bands_eV": 3.17}, "ground_state": {"method": "r²SCAN+rVV10", "program": "dft", "energy_above_hull_meV_per_atom": 0, "magnetic_order": "none"}, "notes_on_the_results": {"notes": ["The bands are r²SCAN's, corrected by a fit to HSE06's own levels at 37 k-points. Near the edges the fit misses a point that is left out of it by about 1 meV, on average.", "The bands have a gap of 3.17 eV, against a gap of 2.63 eV in r²SCAN with spin–orbit coupling.", "Within 0.3 eV of their top, the valence bands have maxima at Γ (one valley), at the zone-boundary point k = (0, 0, 0.5) (one valley, 0.19 eV lower) and at Γ (one valley, 0.23 eV lower). Here k is in the reciprocal axes of the conventional cell. Valleys with a barrier of under 15 meV between them count as one.", "The values without an axis are for grains of all orientations side by side. In so low a symmetry the axes are the conductivity's principal ones, which are found anew at each doping and temperature. It can conduct under 5% as well along the third as it does at best, so the coefficient there is of little use."]}, "run_times": {"this_property": ["r²SCAN single point (16 atoms, 24 k-points): 8 s on 4 vCPUs (AMD EPYC).", "r²SCAN single point (16 atoms, 96 k-points): 6 s on 16 vCPUs (AMD EPYC).", "r²SCAN single point with band energies, 2 runs (16 atoms, 24 k-points): 7 s (bands at 31 k-points) and 11 s (bands at 85 k-points) on 16 vCPUs (AMD EPYC).", "r²SCAN single point with band energies (16 atoms, 24 k-points, bands at 10 k-points): 12 s on 4 vCPUs (AMD EPYC).", "r²SCAN+SOC single point with band energies, 6 runs (16 atoms, 24 k-points): from 8 s (bands at 6 k-points) to 94 s (bands at 131 k-points) on 16 vCPUs, summing to 5.3 min.", "Gaussian-process model of a hybrid's correction to the bands, 3 runs: 4 s each on 4 vCPUs (AMD EPYC), summing to 12 s.", "HSE06+SOC single point with band energies, 2 runs (16 atoms, 12 k-points, light settings): 79 s (bands at 13 k-points) and 93 s (bands at 18 k-points) on 16 vCPUs (AMD EPYC).", "BoltzTraP2, band interpolation and Boltzmann transport (16 atoms, 13 bands, 398 irreducible k-points): 7 s on 4 vCPUs (AMD EPYC).", "BoltzTraP2, band interpolation and search for valleys (16 atoms, 13 bands, 398 irreducible k-points): 3 s on 4 vCPUs (AMD EPYC).", "Together these used 2.3 vCPU-hours."]}}